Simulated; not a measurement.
{"formula": "La3PtCu2In3", "space_group": "P-62m", "property": "optical response and colour of a metal", "method": {"name": "r²SCAN", "program": "dft", "known_error": "In our tests on 21 metals, its reflectance near 633 nm missed the measured one by 4 percentage points in the median, but by 19 to 28 in copper, TiN and AuAl₂, and in an earlier test by 38 in VN."}, "notes": ["The spectrum is that of independent particles, without local fields or spin–orbit coupling. The free electrons' damping isn't calculated, but taken as 0.1 eV. The transitions between bands are smeared by 0.1 eV, and their lifetimes, which would smooth peaks and dips, are left out.", "A reflectance is a flat surface's at normal incidence, and the colour is that of its mirror reflection in daylight. They and ε are means over polarisations. The film is free-standing and has that mean ε, and the sunlight is AM1.5G. The sphere is far smaller than the wavelength, and a value for a range is a mean over photon energy. The dip is the lowest clear local minimum from 390 to 750 nm, and its place is only rough.", "r²SCAN puts the filled d bands of Cu too high, so any transitions from them begin too low, in a true metal by some tenths of an eV. r²SCAN misplaces the f levels of La, so the transitions from or to them are unreliable.", "The lowest plasmon is taken as the first energy at which ε₁ rises through zero with an ε₂ under 2, or under 5 if that zero is sharp. The strongest peak of energy loss can lie far higher. Over 8 eV ε₁ often grazes zero, so the plasmon can be many eV wide, and another zero could have counted. Its energy hasn't been tested against measurement."], "values": {"unscreened_plasma_energy_of_free_electrons_eV": 2.89, "least_unscreened_plasma_energy_over_polarisations_eV": 2.61, "polarisation_of_plasmon_and_onset": "along c", "lowest_plasmon_eV": 11.98, "interband_onset_eV": null, "reflectance_percent": {"450 nm": 56, "550 nm": 54, "633 nm": 54, "650 nm": 54}, "permittivity_at_633_nm": {"ε1": 2.5, "ε2": 22}, "dip_in_reflectance": {"wavelength_nm": 740, "reflectance_percent": 52}, "interband_ε2": {"0.5 eV": 63, "0.75 eV": 36, "1 eV": 33, "1.25 eV": 23, "1.5 eV": 23, "2 eV": 22, "3 eV": 11, "5 eV": 7.6}, "colour_CIELAB": {"L*": 79, "a*": -1, "b*": -1, "C*": 1}, "sunlight_absorbed_by_an_opaque_piece_percent": 44, "daylight_through_a_10_nm_film_percent": 21, "width_of_hyperbolic_range_eV": 0.0, "absorption_of_a_small_sphere_in_water_um2_per_um3": {"400 to 700 nm": 16, "700 to 1350 nm": 5.7}, "mean_interband_ε2_from_800_to_2500_nm": 33}, "structure": {"cell": {"a": 7.568, "c": 4.316}, "sites": [["La", "3f", 0.4126, 0, 0], ["Pt", "1a", 0, 0, 0], ["Cu", "2d", "1/3", "2/3", 0.5], ["In", "3g", 0.754, 0, 0.5]], "relaxed_in": "r²SCAN", "starting_structure": "a calculated one from the Open Quantum Materials Database"}, "ground_state": {"method": "r²SCAN", "program": "dft", "energy_above_hull_meV_per_atom": 54, "magnetic_order": "none"}, "notes_on_the_results": {"notes": ["The free electrons' plasma energy is 2.89 eV (2.6 across c and 3.4 along c). The plasmon is given for light polarised along c, where the crystal conducts best. That polarisation's ε₁ first rises through zero at 0.38 eV, but with an ε₂ of 93 that is too damped to count as a plasmon. The lowest zero that is sharp, or has little loss, is the plasmon at 11.98 eV.", "For light polarised along c, the ε₂ of the transitions between bands is already over 1 at 0.3 eV, the lowest energy that is looked at, so no onset is given. A clear window, in which it stays under 1 just above the plasmon, is looked for only where the plasmon lies under 5 eV.", "The absorption of a small sphere of it in water has no strong, clear peak between 0.5 and 5 eV, but rises to 71 μm² per μm³ by 5 eV. The sphere's plasmon needs ε₁ near −3.5 and a small ε₂.", "From 2.06 eV to 2.63 eV, ε₁ is negative for one polarisation and positive for another, and that is the widest of several such stretches. But to count as hyperbolic it has to be larger in size than ε₂ in both, and no such range is 0.05 eV wide. Within that stretch it comes nearest at 2.39 eV, where ε is −3.8 + 23i across c and 2.5 + 16i along c."]}, "run_times": {"this_property": ["r²SCAN single point with independent-particle optics (9 atoms, 360 k-points, 167 bands, k·p interpolation between the k-points): 2.1 min on 4 vCPUs (Intel Xeon)."]}}